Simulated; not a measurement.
{"formula": "Yb2TcH6", "space_group": "Fm-3m", "property": "electric field gradients and quadrupole couplings", "method": {"name": "r²SCAN", "program": "dft", "known_error": "In our tests on 74 crystals, none a known magnet or with a U, 83 quadrupole couplings lay typically 10% from the measured ones, but small ones can be far off, and in four salts with nearly degenerate d orbitals Fe's Mössbauer splittings were mostly 1.6 to 3 times too large."}, "notes": ["The gradients are for atoms at rest. Vzz is the tensor's principal value of largest size. A coupling is the size of eQVzz/h, for the isotope's tabulated quadrupole moment Q (Stone, IAEA, INDC(NDS)-0833, 2021).", "Spin–orbit coupling is left out, which can move the gradients at and beside Yb. In our tests it moved some heavy elements' by next to nothing, and Bi's in Bi₂Se₃ by over half.", "The gradients are those of the magnetic state, whose order, uneven filling of the orbitals or slight distortion can give a site a gradient or an asymmetry that the structure's symmetry forbids. Where it makes a site's atoms differ, the largest is given. An NQR line leaves out the hyperfine field of that order, which would split it.", "Our tests had no ²H.", "The remaining notes are on the crystal's structure and ground state.", "r²SCAN binds trivalent Yb too weakly, by about 0.6 eV for each Yb atom beyond its usual error, and divalent YbCl₂ by 0.4, in our tests against measurement. It also puts Yb's filled 4f levels too high, which narrows the gap of a compound of divalent Yb or closes it.", "r²SCAN can give a metal moments that are too large, or that the real one lacks, and can choose the wrong order."], "caution": "Some of these results are doubtful; see the notes after them.", "structure": {"cell": {"a": 7.088}, "sites": [["Yb", "8c", 0.25, 0.25, 0.25], ["Tc", "4a", 0, 0, 0], ["H", "24e", 0.2485, 0, 0]], "relaxed_in": "r²SCAN", "starting_structure": "a guess, made by putting other elements into another crystal's structure, and relaxing or resizing it with learned potentials"}, "values": {"sites": {"Yb": {"Vzz_1e21_V_per_m2": null}, "Tc": {"Vzz_1e21_V_per_m2": -0.12, "asymmetry": 0.39, "isotope": "99Tc", "quadrupole_coupling_size_MHz": 0.382, "highest_NQR_line_MHz": 0.063}, "H": {"Vzz_1e21_V_per_m2": 0.76, "asymmetry": 0.0, "Vzz_axis": "along ⟨100⟩ (towards a neighbouring Tc)", "isotope": "2H", "quadrupole_coupling_size_MHz": 0.052, "highest_NQR_line_MHz": 0.039}}}, "ground_state": {"method": "r²SCAN", "program": "dft", "energy_above_hull_meV_per_atom": 0, "magnetic_order": "antiferromagnetic"}, "notes_on_the_results": {"notes": ["In 10²¹ V/m², Vzz comes out as +0.25 (asymmetry 0.01) at Yb. That isn't given as a value, since the f shell may be partly filled, and this calculation can't be relied on for which of its orbitals are filled.", "Among the atoms of H, Vzz lies along 3 different directions.", "At Tc, a coarser mesh of k-points may change the gradient by up to a quarter, or by 0.04 × 10²¹ V/m² where it is small."]}, "run_times": {"this_property": ["r²SCAN single point with electric field gradients, 2 runs (36 atoms, spin-polarised): 48 s (147 k-points) and 66 s (288 k-points) on 16 vCPUs (Intel Xeon)."]}}